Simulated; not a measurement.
{"material": "amorphous SiO₂/largely crystalline HfO₂ with an oxide layer of 75% Zr and 25% Ti", "family": "dipole layers between amorphous silica and largely crystalline hafnia", "design": {"dopant": "Zr", "codopant": "Ti", "share": 25}, "added_cations_1e14_per_cm2": {"Ti": 1.81, "Zr": 5.44}, "method": "Learned potentials made this structure. NEP89 quenched the two films, and PET-MAD relaxed them, and then, with every mass set to 25 u, melted the middle of the stack at 5000 K, held it at 3200 K for 4.5 ps, cooled it to 1400 K in 9 ps and then to 100 K, and relaxed it. r²SCAN at 500 eV (PAW, Γ point, dipole correction) then relaxed it for up to 12 steps, towards 0.12 eV/Å. Atoms tagged 0 stayed where the potentials put them, and those tagged 2 moved as one body. The undoped stacks' and crystalline oxides' values were calculated beforehand in the DFT code, with the same PAW files. A threshold shift is the vacuum step of a blank, which is the same stack with a layer of HfO₂, less this stack's.", "check_against_measurements": "This method missed its check: for six elements, differences between mean shifts were 0.32 V off, where 0.25 was allowed and predicting no change gives 0.44. That supports a large change's direction, and not its size. The other quantities are unchecked. Measured with Ti alone, in other stacks: about +0.25 V for 1 nm of its oxide (Maeng et al., Applied Physics Letters 96, 082905, 2010). No measured shift was compared for Zr.", "limits": "There is no silicon channel, gate metal or fixed charge, and the layer was put at the interface by hand. The potentials have no explicit long-range electrostatics. PET-MAD's energies favour large dipoles more than r²SCAN's do, so it probably exaggerates differences between layers. The slab's free faces can set its gap. The melt's height is fixed by an assumed volume for each oxide, which the added thickness mostly repeats.", "note": "This is one small glass. Its step scatters from glass to glass by 0.6 to 1.2 V, depending on the layer, so only the mean of many is a prediction. A state's shares are as the DFT code divides it among the atoms, and another division would give other shares.", "zero_of_the_shifts": "The blank only adds HfO₂ to HfO₂, which should shift nothing, yet its vacuum step lies 0.26 ± 0.05 V from that of the stack with no layer, for an unknown cause. So the zero of these shifts is unsure by about that much, and those from the blank were mostly more negative than the measured ones. This layer's mean shift is negative from the blank and positive from the stack with no layer, so the calculation doesn't show which way it moves a threshold.", "threshold_shift_of_all_cells_V": {"mean": -0.047, "standard_error": 0.061, "cells": 127, "mean_from_the_stack_with_no_layer": 0.218}, "r2SCAN": {"vacuum_step_hafnia_less_silica_eV": -2.402, "slab_gap_eV": 3.749, "highest_filled_state_shares": {"O": 0.96, "Si": 0.04, "Hf": 0.0, "Zr": 0.0, "Ti": 0.0}, "lowest_empty_state_shares": {"O": 0.21, "Si": 0.01, "Hf": 0.02, "Zr": 0.05, "Ti": 0.71}, "threshold_shift_V": 0.478, "largest_force_left_eV_per_angstrom": 0.122, "dopants": {"Ti": {"effective_coordination_number": 4.15, "oxygen_bond_angstrom": 1.871, "share_of_its_oxygens_on_Si": 0.22, "share_of_its_oxygens_on_Hf": 0.33}, "Zr": {"effective_coordination_number": 5.23, "oxygen_bond_angstrom": 2.09, "share_of_its_oxygens_on_Si": 0.32, "share_of_its_oxygens_on_Hf": 0.5}}, "Si_O_Si_bridges": 43, "oxygens_on_one_Si": 10, "O_O_bonds": 0}, "structure_from_the_learned_potentials": {"cell_angstrom": [10.5, 10.5, 29.0], "elements": "O O O O O Si O Si O O O O Si O Si O Si O Si O O O O Si O Si Si Si O Si O O O Si O Si Si O Si Si O O Si O O Si O Si O O O O O O O Si Si O O O O Si O O O O O O Si O O Si O O O O Hf O Hf Hf Hf Hf O O O O O O O Hf O O O O O O Hf O Hf Hf O O O O O O Hf O O O O Hf O Hf O O O Hf O Hf O O O O Hf O O O O O Hf Hf Hf O O Hf Hf O O Hf O Hf Hf Hf O Zr Zr Ti O O O O O O Zr O Zr O O Ti O Zr O O O Zr O O", "tags": "111010001010100110011111111010010001111111010010001100111010000001000010112111222221212221211121221211112122112121212222221122122212111112112112111111111111111111111111", "positions_angstrom": [[3.194, 2.231, 9.368], [2.325, 7.702, 9.851], [4.657, 6.809, 10.472], [7.817, 4.798, 7.999], [2.255, 4.71, 10.397], [1.522, 1.25, 6.248], [5.402, 3.393, 7.742], [4.64, 0.647, 6.379], [2.514, 2.371, 11.763], [2.52, 8.545, 5.428], [4.516, 4.515, 9.797], [1.077, 5.396, 6.729], [4.11, 0.908, 9.374], [9.558, 6.74, 7.96], [8.636, 4.002, 6.842], [9.61, 0.947, 9.455], [2.724, 9.466, 13.601], [3.071, 0.876, 6.134], [10.462, 2.067, 8.601], [1.607, 9.769, 14.733], [3.791, 8.411, 14.308], [7.309, 6.56, 9.714], [8.267, 1.75, 14.147], [9.763, 6.005, 11.653], [10.074, 0.617, 12.249], [1.344, 8.146, 11.072], [3.87, 1.568, 12.226], [1.106, 8.886, 6.145], [8.767, 7.218, 12.08], [4.436, 5.568, 5.747], [0.708, 10.421, 5.685], [0.663, 2.872, 9.813], [4.964, 9.688, 5.745], [10.241, 6.297, 6.54], [1.336, 2.779, 5.642], [7.934, 8.633, 12.107], [3.649, 5.542, 10.81], [4.57, 2.566, 13.299], [6.333, 5.728, 13.823], [9.78, 10.473, 10.772], [2.206, 8.672, 12.313], [9.481, 5.33, 10.186], [2.011, 4.146, 6.275], [0.444, 9.356, 10.498], [1.316, 8.785, 7.772], [4.153, 4.334, 8.226], [3.313, 5.772, 12.386], [5.995, 3.208, 6.217], [0.04, 7.7, 5.762], [4.352, 5.691, 7.367], [0.666, 6.777, 11.511], [8.417, 9.636, 10.924], [7.597, 3.036, 6.112], [9.241, 5.176, 5.873], [3.106, 10.137, 9.407], [2.162, 3.077, 10.335], [6.221, 6.787, 10.93], [9.753, 3.099, 7.584], [6.44, 8.239, 11.635], [5.626, 4.54, 5.353], [3.855, 8.33, 7.667], [4.02, 8.399, 6.037], [4.667, 7.1, 5.301], [5.421, 1.825, 5.613], [1.115, 1.322, 7.793], [4.736, 1.049, 10.905], [2.792, 3.655, 7.628], [5.012, 0.698, 7.963], [2.661, 8.774, 8.689], [3.067, 4.83, 5.233], [4.873, 5.337, 14.56], [8.626, 5.834, 8.928], [2.216, 3.076, 19.65], [9.328, 0.352, 20.114], [2.332, 2.014, 23.766], [4.495, 2.526, 18.741], [4.115, 9.512, 19.676], [7.548, 8.164, 17.977], [7.582, 8.411, 23.339], [2.33, 5.825, 22.244], [0.581, 8.412, 23.342], [0.582, 3.161, 23.341], [7.582, 6.938, 21.951], [9.365, 8.332, 19.752], [0.581, 9.663, 21.757], [0.949, 7.029, 14.301], [0.582, 1.69, 21.951], [5.832, 7.266, 23.765], [0.582, 4.413, 21.759], [5.872, 6.82, 18.372], [9.329, 9.705, 23.712], [9.505, 9.804, 15.521], [2.274, 8.302, 19.818], [7.619, 5.638, 18.154], [9.33, 2.014, 23.765], [9.45, 3.065, 19.887], [4.082, 8.411, 23.342], [7.58, 1.689, 21.951], [9.329, 1.602, 18.513], [5.831, 5.825, 22.243], [0.46, 2.905, 17.756], [2.311, 5.559, 20.095], [5.585, 2.476, 16.166], [6.277, 5.685, 12.175], [2.331, 7.265, 23.767], [0.587, 8.242, 17.869], [5.83, 0.576, 22.241], [9.331, 7.264, 23.767], [5.824, 0.257, 19.944], [5.895, 8.173, 19.912], [4.079, 4.411, 21.76], [0.609, 9.481, 19.608], [7.581, 9.662, 21.755], [2.326, 6.896, 18.329], [4.079, 9.661, 21.758], [4.039, 5.567, 18.145], [2.329, 9.706, 23.715], [2.33, 0.576, 22.242], [0.582, 6.939, 21.952], [9.331, 0.576, 22.24], [5.831, 2.015, 23.766], [5.83, 4.457, 23.717], [9.216, 7.333, 16.203], [9.343, 5.59, 20.06], [7.581, 3.161, 23.342], [4.081, 1.689, 21.952], [0.594, 5.714, 18.135], [4.081, 6.938, 21.955], [7.579, 4.412, 21.758], [2.328, 4.456, 23.718], [7.723, 4.287, 19.632], [9.331, 5.825, 22.242], [9.301, 6.94, 18.234], [3.96, 0.098, 17.808], [0.206, 2.111, 14.741], [2.434, 1.613, 18.26], [3.972, 4.232, 19.639], [9.331, 4.454, 23.715], [2.457, 0.334, 20.064], [7.563, 9.454, 19.595], [5.832, 9.707, 23.714], [0.576, 4.292, 19.569], [0.53, 8.314, 15.735], [4.081, 3.16, 23.343], [6.053, 9.989, 16.132], [7.604, 8.531, 15.558], [4.384, 8.858, 16.276], [0.982, 3.286, 15.871], [9.754, 4.773, 12.685], [2.746, 2.384, 16.404], [5.705, 7.414, 16.424], [2.51, 7.423, 16.33], [10.086, 4.418, 15.689], [8.117, 9.408, 13.542], [5.921, 1.323, 17.686], [4.12, 8.098, 18.207], [4.244, 3.375, 15.052], [2.359, 4.46, 15.027], [7.422, 2.719, 18.415], [9.497, 0.535, 14.035], [3.479, 0.294, 13.139], [9.046, 3.694, 14.173], [5.842, 5.219, 20.03], [7.296, 4.536, 14.334], [0.63, 0.465, 18.218], [2.766, 6.32, 14.227], [7.796, 0.302, 18.038], [6.938, 7.166, 14.273]]}, "structure_after_r2SCAN": {"cell_angstrom": [10.5, 10.5, 29.0], "elements": "O O O O O Si O Si O O O O Si O Si O Si O Si O O O O Si O Si Si Si O Si O O O Si O Si Si O Si Si O O Si O O Si O Si O O O O O O O Si Si O O O O Si O O O O O O Si O O Si O O O O Hf O Hf Hf Hf Hf O O O O O O O Hf O O O O O O Hf O Hf Hf O O O O O O Hf O O O O Hf O Hf O O O Hf O Hf O O O O Hf O O O O O Hf Hf Hf O O Hf Hf O O Hf O Hf Hf Hf O Zr Zr Ti O O O O O O Zr O Zr O O Ti O Zr O O O Zr O O", "tags": "111010001010100110011111111010010001111111010010001100111010000001000010112111222221212221211121221211112122112121212222221122122212111112112112111111111111111111111111", "positions_angstrom": [[3.197, 2.214, 9.339], [2.39, 7.74, 9.893], [4.696, 6.773, 10.419], [7.817, 4.798, 7.999], [2.299, 4.67, 10.333], [1.522, 1.25, 6.248], [5.402, 3.393, 7.742], [4.64, 0.647, 6.379], [2.64, 2.324, 11.751], [2.52, 8.545, 5.428], [4.585, 4.454, 9.782], [1.077, 5.396, 6.729], [4.117, 0.897, 9.325], [9.558, 6.74, 7.96], [8.636, 4.002, 6.842], [9.565, 0.921, 9.35], [3.145, 9.365, 13.483], [3.071, 0.876, 6.134], [10.462, 2.067, 8.601], [2.489, 9.608, 14.976], [4.212, 8.181, 13.916], [7.344, 6.601, 9.671], [8.434, 1.668, 14.215], [9.884, 6.011, 11.584], [10.073, 0.654, 12.061], [1.381, 8.191, 11.082], [4.052, 1.55, 12.117], [1.106, 8.886, 6.145], [8.899, 7.254, 11.927], [4.436, 5.568, 5.747], [0.708, 10.421, 5.685], [0.671, 2.795, 9.867], [4.964, 9.688, 5.745], [10.241, 6.297, 6.54], [1.336, 2.779, 5.642], [7.988, 8.6, 12.014], [3.716, 5.476, 10.737], [4.829, 2.557, 13.114], [6.575, 5.573, 13.672], [9.747, 10.434, 10.633], [2.135, 8.896, 12.326], [9.53, 5.317, 10.149], [2.011, 4.146, 6.275], [0.39, 9.288, 10.436], [1.316, 8.785, 7.772], [4.153, 4.334, 8.226], [3.484, 5.602, 12.31], [5.995, 3.208, 6.217], [0.04, 7.7, 5.762], [4.352, 5.691, 7.367], [0.799, 6.771, 11.513], [8.362, 9.642, 10.829], [7.597, 3.036, 6.112], [9.241, 5.176, 5.873], [3.082, 10.153, 9.396], [2.193, 3.03, 10.333], [6.255, 6.752, 10.879], [9.753, 3.099, 7.584], [6.477, 8.169, 11.655], [5.626, 4.54, 5.353], [3.855, 8.33, 7.667], [4.02, 8.399, 6.037], [4.667, 7.1, 5.301], [5.421, 1.825, 5.613], [1.115, 1.322, 7.793], [4.862, 1.049, 10.779], [2.792, 3.655, 7.628], [5.012, 0.698, 7.963], [2.661, 8.774, 8.689], [3.067, 4.83, 5.233], [5.128, 5.261, 14.448], [8.626, 5.834, 8.928], [2.656, 2.803, 19.308], [9.785, 0.06, 19.778], [2.8, 1.709, 23.418], [4.918, 2.218, 18.428], [4.551, 9.243, 19.346], [7.956, 7.889, 17.655], [8.05, 8.107, 22.991], [2.798, 5.52, 21.896], [1.05, 8.108, 22.994], [1.05, 2.856, 22.993], [8.05, 6.634, 21.603], [9.807, 8.045, 19.394], [1.049, 9.358, 21.409], [1.3, 7.04, 14.141], [1.05, 1.385, 21.603], [6.301, 6.962, 23.417], [1.05, 4.108, 21.41], [6.291, 6.569, 18.015], [9.798, 9.401, 23.364], [10.03, 9.73, 15.206], [2.728, 8.016, 19.544], [8.062, 5.374, 17.798], [9.799, 1.709, 23.417], [9.88, 2.779, 19.574], [4.55, 8.106, 22.994], [8.049, 1.384, 21.603], [9.762, 1.324, 18.189], [6.299, 5.52, 21.895], [0.848, 2.634, 17.465], [2.782, 5.266, 19.755], [5.944, 2.276, 15.918], [6.408, 5.586, 12.043], [2.799, 6.96, 23.419], [1.084, 7.954, 17.6], [6.299, 0.271, 21.892], [9.8, 6.96, 23.418], [6.283, -0.022, 19.592], [6.338, 7.891, 19.58], [4.548, 4.106, 21.412], [1.066, 9.204, 19.288], [8.049, 9.357, 21.407], [2.787, 6.606, 18.055], [4.548, 9.356, 21.41], [4.497, 5.263, 17.789], [2.797, 9.402, 23.367], [2.799, 0.271, 21.894], [1.05, 6.634, 21.604], [9.8, 0.272, 21.892], [6.299, 1.711, 23.418], [6.299, 4.152, 23.369], [9.65, 7.246, 15.94], [9.788, 5.3, 19.712], [8.049, 2.856, 22.994], [4.55, 1.384, 21.604], [1.048, 5.436, 17.813], [4.549, 6.633, 21.607], [8.047, 4.107, 21.41], [2.796, 4.151, 23.37], [8.166, 4.013, 19.272], [9.8, 5.521, 21.894], [9.751, 6.651, 17.889], [4.32, -0.175, 17.493], [0.485, 2.009, 14.427], [2.851, 1.34, 17.923], [4.433, 3.933, 19.292], [9.799, 4.15, 23.366], [2.889, 0.053, 19.744], [8.011, 9.176, 19.252], [6.3, 9.402, 23.366], [1.01, 3.994, 19.228], [0.949, 8.3, 15.556], [4.55, 2.856, 22.994], [6.382, 9.81, 15.922], [7.907, 8.3, 15.387], [4.644, 8.694, 15.979], [1.297, 3.106, 15.593], [9.891, 4.792, 12.63], [3.104, 2.206, 16.118], [6.082, 7.276, 16.12], [3.024, 7.134, 16.075], [10.35, 4.232, 15.553], [8.242, 9.362, 13.452], [6.357, 1.038, 17.339], [4.539, 7.832, 17.912], [4.586, 3.26, 14.908], [2.638, 4.292, 14.85], [7.871, 2.43, 18.082], [9.602, 0.446, 13.832], [3.824, 0.233, 13.029], [9.265, 3.581, 14.051], [6.296, 4.935, 19.689], [7.447, 4.31, 14.169], [1.076, 0.168, 17.876], [3.062, 6.165, 14.136], [8.274, 0.002, 17.685], [7.356, 6.934, 14.084]]}, "run_times": ["melt and quench of 2 cells with the learned potential PET-MAD, 64 runs (168 atoms): 2,771 to 4,837 s each on 4 vCPUs (AMD EPYC, Intel Xeon).", "r²SCAN relaxation, 128 runs (168 atoms): 106 to 725 s each on 16 vCPUs (AMD EPYC, Intel Xeon).", "HSE06 single point, 4 runs (168 atoms): 511 to 561 s each on 16 vCPUs (AMD EPYC)."]}